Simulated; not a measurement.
{"formula": "Mg2CdTe3", "space_group": "Cc", "property": "point defect", "of": {"defect": "Li on Cd's site"}, "method": {"name": "HSE06 supercell at one k-point, with the atoms held where r²SCAN+rVV10 left them after a search in PBEsol, and corrected for its size", "program": "VASP 6.6.1, with our DFT code for the band gap and the permittivities, and pydefect 0.10.1 for the correction", "known_error": "Only two deep acceptors' levels were checked, which were 0.06 and 0.13 eV deeper than measured; it binds localised holes less deeply than our study in r²SCAN, by up to 2 eV in the widest gaps."}, "notes": ["Charges from +1 to −1 were calculated, in a supercell of 48 atoms whose images lie 12.1 Å apart. There, at one mean-value k-point, away from Γ, VASP relaxed eight defect structures with PBEsol, and then, with r²SCAN+rVV10, the best at each charge that the defect held. A relaxation stops, often at its first step in the second functional, once it is predicted to gain under 4 meV more in the first or 8 meV in the second, and that gain is counted. One that runs out of steps may have up to 50 meV left. The size correction (after Kumagai and Oba) uses a static permittivity of 8.1 to 8.2 by axis.", "This Li has no valence electron left to give once the defect's charge is −1, so at +1 the further holes are on the host's atoms, some of which may have formed a new bond. Only the nearest neighbours are listed, so longer bonds may be left out.", "The remaining notes are on the crystal's structure and ground state.", "The gap in r²SCAN+rVV10 is typically 20 to 30% too narrow, by our tests.", "With spin–orbit coupling a gap in r²SCAN+rVV10 is usually too narrow, so it needn't be nearer the real one than the gap without."], "caution": "Some of these results are doubtful; see the notes after them.", "structure": {"cell": {"a": 7.914, "b": 13.713, "c": 7.921, "beta": 109.45}, "sites": [["Mg", "4a", 0, 0.0831, 0], ["Mg", "4a", 0.0017, 0.2495, 0.5001], ["Cd", "4a", 0.0016, 0.4161, 1.0007], ["Te", "4a", 0.3733, 0.0853, 0.122], ["Te", "4a", 0.3748, 0.2524, 0.6272], ["Te", "4a", 0.3806, 0.4166, 0.1272]], "relaxed_in": "r²SCAN+rVV10", "starting_structure": "a calculated one from the Alexandria database"}, "values": {"host_band_gap_eV": 2.71, "stable_charges": null, "transition_levels": [{"charges": "+1/-1", "above_valence_band_eV": null, "below_conduction_band_eV": null}]}, "ground_state": {"method": "r²SCAN+rVV10", "program": "our DFT code", "energy_above_hull_meV_per_atom": 2, "magnetic_order": "none"}, "notes_on_the_results": {"notes": ["VASP then ran HSE06 on three of the defect's structures and on the perfect cell, with the atoms held. Those are the states that were stable in r²SCAN or might become so, and the hybrid hasn't tested any other charge. The valence-band top is the perfect cell's highest level, moved by r²SCAN's step from its k-point to the true top, and the gap of 2.7 eV is HSE06's by our DFT code. These values leave out spin–orbit coupling, which narrows the ground state's gap by 0.26 eV.", "As the Fermi level rises through the gap, the defect's charge seems to go from +1 to −1. (+1/−1) isn't settled: at a charge of 0, the study in r²SCAN, with self-interaction taken out, traps its hole, and the hybrid binds it less than that study does, and by under 0.6 eV if at all, on a structure from that study. Whatever that state's energy, the charges +1 and −1 cross 0.28 eV above the valence-band top and 2.43 eV below the conduction-band bottom, so the acceptor level is at least that deep. The charge of +1 may not be stable at all, since the state at a charge of 0 may lie lower.", "Counting from the valence-band top, the study from r²SCAN+rVV10's energies, in the same gap, has (0/−1) at 0.56 eV. That study's energy at a charge of 0 isn't plain r²SCAN's, whose self-interaction tends to spread a carrier. The trapped hole's energy is taken from its orbital, as calculated in the same structure without that carrier.", "At a charge of −1, it has 4 Te at 2.75 Å, where Cd had 4 Te at 2.83 Å. At a charge of +1, it has 4 Te at 2.64 to 2.86 Å, where Cd had 4 Te at 2.83 Å, and lies 0.6 Å off the site, and 2 Te atoms have moved 0.8 to 1.0 Å off their sites.", "With self-interaction taken out, the study in r²SCAN traps a hole 0.56 eV from the valence-band top, at a charge of 0. Methods can differ by half an eV or more on such a carrier, even on one structure.", "These further numbers aren't settled. A state at a charge of 0 isn't counted, since a carrier is bound less than in r²SCAN with its self-interaction taken out. If it is counted, then by HSE06's own states, at +1, 0 and −1, the metastable (0/−1) lies 0.24 eV above the valence-band top. The energy of so spread a hole depends on the cell. At its one k-point, the perfect crystal's highest filled level lies 0.05 eV below the valence-band top, and the hole gains up to 0.08 eV by exchange with itself.", "No starting structure put a second hole into the first one's distortion, so a state with two may lie lower than any here, which would deepen its level or add one.", "HSE06 often makes so wide a gap too narrow, by a few tenths of an eV or, in the widest, by over 2 eV, so levels may lie further from one edge or both than is given, and one just inside the true gap may be missed."]}, "run_times": {"this_property": ["Our DFT code, r²SCAN single point, 2 runs (12 atoms): 36 s (3×3×3 k-mesh) and 56 s (96 k-points) on 4 vCPUs (Intel Xeon Platinum 8488C).", "Our DFT code, r²SCAN single point with band energies, 3 runs (12 atoms): from 12 s (3×3×3 k-mesh, bands at 5 k-points) to 37 s (3×3×3 k-mesh, bands at 80 k-points) on 4 vCPUs (AMD EPYC), summing to 81 s.", "Our DFT code, HSE06 single point with band energies (12 atoms, 3×3×3 k-mesh, bands at 1 k-point): 86 s on 16 vCPUs (AMD EPYC).", "Our DFT code, r²SCAN DFPT Γ-point phonons, permittivity and Born charges with their ground state (12 atoms, 36 k-points, further k-points of its own for the field's response): 77 s on 16 vCPUs (AMD EPYC).", "pydefect, finite-size charge corrections, 17 runs: 2 to 3 s each on 4 vCPUs, summing to 41 s.", "Its runs, timed or not, include those on the perfect crystal, and the semilocal search for the defect's structures."]}}